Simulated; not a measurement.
{"formula": "LaCuPb", "space_group": "P6_3/mmc", "property": "electron–phonon coupling and superconductivity", "method": {"name": "An attempt at harmonic phonons and their coupling to the electrons by linear response in r²SCAN, without spin–orbit coupling", "program": "dft", "known_error": "In our tests, several metals that have been made had an imaginary phonon in PBEsol, and of the 48 that didn't, three had one in r²SCAN."}, "notes": ["The remaining notes are on the crystal's structure and ground state.", "A real form can lie above another if it is made at high pressure or temperature. DFT can also misrank two forms, as r²SCAN puts rutile above anatase, and hcp Co above bcc."], "structure": {"cell": {"a": 4.641, "c": 8.328}, "sites": [["La", "2a", 0, 0, 0], ["Cu", "2c", "1/3", "2/3", 0.25], ["Pb", "2d", "1/3", "2/3", 0.75]], "relaxed_in": "r²SCAN", "starting_structure": "a calculated one from the Materials Project"}, "values": {"electron_phonon_coupling_lambda": null, "superconducting_temperature_K": null}, "ground_state": {"method": "r²SCAN", "program": "dft", "energy_above_hull_meV_per_atom": 33, "magnetic_order": "none"}, "notes_on_the_results": {"notes": ["No value is given. In r²SCAN it has an imaginary harmonic phonon, of 5.9i meV at Γ. The crystal may distort, or be held by its atoms' own motion, or the functional may be wrong. In that phonon, Cu has 88% of the atoms' mean square displacement and Pb 11%. That displacement is 100% along c. Of the mean square motion between Cu and its nearest neighbours (Pb), nearly all is across the bonds. Spin–orbit coupling is left out, which may matter with Pb.", "The remaining notes are on the crystal's structure and ground state.", "The crystal lies 33 meV per atom above another structure of this formula, one from Alexandria in space group F-43m.", "Spin–orbit coupling takes the ground state's density of states at the Fermi level from 0.16 to 0.19 per eV per atom."]}, "run_times": {"this_property": ["r²SCAN single point, 2 runs (6 atoms): 10 s (75 k-points) and 17 s (726 k-points) on 4 vCPUs (Intel Xeon).", "r²SCAN relaxation (6 atoms, 320 k-points, 2 steps): 13 s on 4 vCPUs (Intel Xeon).", "r²SCAN DFPT electron–phonon coupling with its ground state, Boltzmann resistivity and Eliashberg equations, stopped early after an imaginary phonon (6 atoms, 144 k-points, 18-point q-mesh): 82 s on 16 vCPUs (Intel Xeon).", "Together these used 25 vCPU-minutes."]}}